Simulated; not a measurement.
{"formula": "RaPa2N4", "space_group": "Fd-3m", "property": "spin–orbit splittings at the band edges", "method": {"name": "r²SCAN with spin–orbit coupling", "program": "dft", "known_error": "In our tests on 11 semiconductors with no atom heavier than tellurium, r²SCAN's split-off energies were typically 5% under the measured ones (in Carrier and Wei, arXiv:cond-mat/0403409), while its gaps are usually too narrow, and its spin splittings have had only one test against measurement (Sakano et al., arXiv:1205.3005)."}, "notes": ["The bands, and so the gap, were made self-consistent with spin–orbit coupling, with no atom moved.", "The crystal has an inversion, which with time reversal keeps every level twofold, so no band's spins are split.", "The remaining notes are on the crystal's structure and ground state.", "Nearly all the compounds of Ra from which the hull is built are copies of like elements' compounds, so a missing competing phase is likelier than usual.", "Few compounds of Pa have been made, so a missing competing phase is likelier than usual.", "The gap in r²SCAN is typically 20 to 30% too narrow, by our tests.", "With spin–orbit coupling a gap in r²SCAN is usually too narrow, so it needn't be nearer the real one than the gap without."], "structure": {"origin_choice": 2, "cell": {"a": 10.246}, "sites": [["Ra", "8a", 0.125, 0.125, 0.125], ["Pa", "16d", 0.5, 0.5, 0.5], ["N", "32e", 0.2774, 0.2774, 0.2774]], "relaxed_in": "r²SCAN", "starting_structure": "a guess, made by putting other elements into another crystal's structure, with its cell estimated from like compounds, by learned potentials and a fit to DFT's volumes"}, "values": {"r²SCAN_gap_without_the_coupling_eV": 2.62, "r²SCAN_gap_with_the_coupling_eV": 2.31, "valence_top_at": "Γ", "conduction_bottom_at": "Γ", "valence_spin_splitting_meV": 0, "valence_spin_splitting_coefficient_α_eV_Å": 0, "conduction_spin_splitting_meV": 0, "conduction_spin_splitting_coefficient_α_eV_Å": 0}, "ground_state": {"method": "r²SCAN", "program": "dft", "energy_above_hull_meV_per_atom": 0, "magnetic_order": "none"}, "notes_on_the_results": {"notes": ["Without the coupling, the valence edge at Γ is a threefold level. With it, the second pair of levels there lies under 1 meV lower than the first, and the third 310 meV lower. The closest fit to one threefold level has a split-off energy of 310 meV. That doesn't count as a value, since without the coupling another level lies only 291 meV beyond it, and may be among those pairs.", "Without the coupling, the conduction edge isn't a threefold level that lies clear of the other bands, so it gets no split-off energy."]}, "run_times": {"this_property": ["r²SCAN+SOC single point with band energies (14 atoms, 4×4×4 k-mesh, with a search for the band edges over many further k-points): 67 s on 16 vCPUs (Intel Xeon)."]}}